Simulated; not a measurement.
{"formula": "ScGe3Te6", "space_group": "P2_1/m", "property": "orbital make-up of the electronic states", "method": {"name": "r²SCAN+rVV10, with Löwdin's projections of the states", "program": "our DFT code", "known_error": "In our tests on 61 crystals, our DFT code and VASP agreed within 0.05 eV on a centre and 1 point on a share nine times in ten, but another choice of orbitals often changes a share by 10 to 60% of itself, and typically moves a centre by 0.1 eV, or by 0.3 for an early metal's d and 0.7 for a metal's p."}, "notes": ["Our DFT code projects the states on free atoms' orbitals, made orthogonal by Löwdin's method, and our own script averages over energy, so counts and shares are approximate.", "A shell's centre is the mean energy of the middle 80% of its filled states, over all its element's atoms, and its marks are the means around their 10% and 90% points. Its count includes its share of the bonds, so a formally empty shell has one too.", "Energies are from the Fermi level, and states are counted down to −17 eV. A shell may have gaps between its marks, so its centre is a mean and needn't be a level. Weight in a distant band can pull a mark far out, and the centre too.", "Densities of states are of both spins, and are converged to about 5%, except beside narrow peaks and in dips. Those at the Fermi level are averaged over about 0.1 eV, so beside a steep edge they take in its tail.", "The rest of the states lies in shells that aren't named, such as most elements' outer s, or in no orbital, as between the atoms. Most metals' empty p shells aren't projected on, so their neighbours' counts and shares take in part of that weight.", "The d shell of Sc is wide enough to take in part of the neighbours' states, so its weight in the filled states and at the Fermi level can be too high.", "These states are calculated without spin–orbit coupling, which would split Te 5p."], "caution": "The crystal's structure or ground state is in some doubt; see the notes after the results.", "structure": {"cell": {"a": 12.846, "b": 3.995, "c": 12.284, "beta": 112.19}, "sites": [["Sc", "2e", 0.2076, 0.25, 0.0418], ["Ge", "2e", 0.361, 0.25, 0.4992], ["Ge", "2e", 0.6856, 0.25, 0.1951], ["Ge", "2e", 0.9083, 0.25, 0.7068], ["Te", "2e", 0.1409, 0.25, 0.4631], ["Te", "2e", 0.1693, 0.25, 0.7704], ["Te", "2e", 0.5652, 0.25, 0.332], ["Te", "2e", 0.619, 0.25, 0.9658], ["Te", "2e", 0.7267, 0.25, 0.7612], ["Te", "2e", 0.9798, 0.25, 0.0976]], "relaxed_in": "r²SCAN+rVV10", "starting_structure": "a calculated one from the Alexandria database"}, "values": {"filled_shells": {"Sc 3d": {"electrons_per_atom": 1.8, "centre_eV": -1.98, "lower_mark_eV": -7.0, "upper_mark_eV": -0.6}, "Ge 4s": {"electrons_per_atom": 1.7, "centre_eV": -8.19, "lower_mark_eV": -12.7, "upper_mark_eV": -2.1}, "Ge 4p": {"electrons_per_atom": 2.3, "centre_eV": null, "lower_mark_eV": null, "upper_mark_eV": -1.4}, "Te 5s": {"electrons_per_atom": 1.8, "centre_eV": -11.28, "lower_mark_eV": -12.9, "upper_mark_eV": -6.4}, "Te 5p": {"electrons_per_atom": 4.2, "centre_eV": -2.85, "lower_mark_eV": -6.1, "upper_mark_eV": -0.9}}, "states_at_the_fermi_level_per_eV_per_atom": 0.16, "mean_states_per_eV_per_atom_in_ranges_from_the_fermi_level": {"−1.5 to 0 eV": 0.53, "−0.3 to 0 eV": 0.2, "0 to 0.3 eV": 0.21, "0 to 1.5 eV": 0.26}, "shares_at_the_fermi_level_percent": {"Te 5p": 70, "Ge 4s": 10, "Ge 4p": 8, "Sc 3d": 7, "Te 5s": 1, "the rest": 3}, "states_at_the_fermi_level_per_eV_per_atom_of_its_element": {"Sc 3d": 0.1, "Ge 4s": 0.053, "Ge 4p": 0.043, "Te 5s": 0.004, "Te 5p": 0.18}}, "ground_state": {"method": "r²SCAN+rVV10", "program": "our DFT code", "energy_above_hull_meV_per_atom": 87, "magnetic_order": "none"}, "notes_on_the_results": {"notes": ["Part of Ge 4p lies far down, among the s bands, which pull its lower mark down to −11.4 eV, and can pull its centre too, which comes out at −4.25 eV, so neither is given as a value.", "Within 1.5 eV of the Fermi level the density of states, per eV and atom and averaged over about 0.1 eV, is highest (0.87) at −1.40 eV. Within 1.5 eV of the Fermi level it is lowest (0.15) at +1.20 eV.", "The remaining notes are on the crystal's structure and ground state.", "The crystal's relaxation moved far from the starting structure."]}, "run_times": {"this_property": ["Our DFT code, r²SCAN+rVV10 single point with density of states (20 atoms, 81 k-points, 612-point k-mesh for the density of states): 2.0 min on 16 vCPUs (AMD EPYC)."]}}